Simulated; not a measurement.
{"material": "amorphous Ta₆₁Bi₃₉ oxide", "nominal_atomic_percent": {"Bi": 12.54, "O": 67.85, "Ta": 19.61}, "how_its_cells_were_made": "The learned potential PET-MAD-S 1.6 cooled 6 melts of about 100 atoms (starting temperature 4300 to 4400 K) at 96 to 98 K/ps, with its pressure corrected to DFT's, to 45% of their starting temperature, and then to 300 K in a few ps. VASP, in r²SCAN+rVV10 without spin, then relaxed each glass's atoms and volume at 0 K. Springs kept the hot anions from pairing. So fast a quench leaves more disorder than a real glass has, and the composition may really crystallise or unmix.", "cell": "Number 5 of 6. One cell's values scatter about the glass's.", "atoms_in_the_cell": {"Bi": 12, "O": 68, "Ta": 20}, "structure": {"method": "A learned potential's quench, last relaxed in r²SCAN+rVV10 by our DFT code.", "cubic_cell_side_angstrom": 11.356, "positions_angstrom": {"Bi": [[0.97, 10.86, 4.18], [6.65, 6.84, 3.34], [1.79, 11.24, 11.0], [0.56, 5.18, 8.42], [11.34, 4.13, 1.23], [2.23, 6.82, 2.34], [9.46, 0.56, 1.44], [8.68, 3.1, 3.98], [6.32, 8.76, 7.67], [5.75, 7.8, 11.26], [0.71, 4.06, 4.72], [9.33, 11.25, 6.74]], "O": [[8.4, 7.15, 4.54], [1.61, 1.89, 9.61], [3.3, 1.94, 7.67], [5.29, 0.25, 5.59], [5.1, 11.05, 8.24], [10.63, 10.05, 2.49], [0.91, 5.23, 2.99], [7.02, 1.2, 10.46], [4.54, 5.68, 7.42], [9.28, 5.19, 7.75], [10.67, 1.48, 11.25], [9.36, 5.01, 1.07], [5.75, 3.26, 1.13], [6.81, 4.23, 8.11], [7.54, 10.1, 6.31], [2.64, 11.09, 1.56], [3.34, 10.35, 3.89], [4.73, 4.26, 10.06], [10.83, 2.9, 3.29], [7.05, 1.58, 7.47], [9.21, 10.23, 8.58], [5.59, 8.91, 4.79], [7.54, 4.8, 2.95], [7.15, 6.44, 6.98], [5.26, 2.1, 9.1], [2.23, 10.77, 8.0], [9.45, 7.57, 2.1], [8.09, 7.85, 8.75], [8.62, 10.66, 0.07], [2.59, 4.4, 8.94], [2.28, 6.86, 8.89], [7.94, 7.88, 0.02], [10.0, 7.45, 6.53], [3.7, 0.82, 10.43], [10.12, 4.77, 5.06], [5.5, 5.81, 4.75], [11.22, 3.97, 10.19], [8.3, 2.55, 1.71], [2.49, 9.41, 10.31], [7.66, 4.41, 5.6], [5.77, 11.16, 2.95], [10.44, 9.93, 5.26], [3.58, 5.17, 2.31], [3.03, 3.24, 0.2], [11.19, 0.62, 8.36], [9.38, 6.07, 10.08], [4.37, 8.5, 2.1], [5.17, 3.1, 6.15], [8.0, 9.58, 3.51], [3.07, 7.23, 4.29], [11.32, 7.75, 4.07], [0.87, 8.51, 7.73], [6.08, 6.35, 9.63], [10.36, 8.54, 10.73], [6.16, 5.73, 0.94], [3.72, 8.76, 6.88], [6.65, 9.76, 9.73], [0.38, 3.06, 7.71], [1.14, 1.0, 5.74], [5.14, 10.48, 0.34], [0.3, 6.27, 0.59], [1.68, 9.29, 5.37], [7.66, 4.12, 10.44], [3.78, 6.26, 11.22], [8.0, 0.79, 4.54], [1.05, 6.09, 6.15], [4.39, 8.01, 9.16], [9.1, 2.32, 8.9]], "Ta": [[3.44, 2.78, 9.7], [6.81, 10.73, 4.51], [3.69, 8.81, 4.99], [10.9, 2.26, 9.49], [4.3, 10.33, 2.08], [5.54, 0.09, 10.08], [8.9, 5.93, 6.0], [2.6, 8.79, 8.53], [8.7, 9.31, 10.12], [7.87, 5.89, 8.95], [1.53, 1.06, 7.57], [9.76, 8.76, 3.51], [5.87, 4.86, 6.31], [7.27, 2.67, 9.15], [9.91, 6.93, 0.33], [4.39, 4.56, 0.75], [3.99, 5.99, 9.22], [5.19, 1.37, 7.04], [7.48, 4.17, 1.1], [0.39, 7.83, 6.0]]}}, "density": {"method": "The volume that VASP's r²SCAN+rVV10 gave after the learned potential's quench.", "known_error": "It was 4% from the measured density (root mean square) in 45 oxide glasses and dense films.", "g_per_cm3": 8.18}, "thermal_conductivity": {"method": "Calculated by the harmonic theory of Allen and Feldman, in r²SCAN+rVV10 without spin, by our plane-wave PAW DFT code. That relaxed the cell's atoms again at its volume, to 0.003 eV/Å, and found its force constants by perturbation theory, at 500 eV and Γ. They were interpolated to 4×4×4 wavevectors, with the long-ranged forces of the Born charges. A mode's diffusivity sums its couplings to the others by the heat flux, and we gave that sum's delta function a Gaussian's standard deviation of 0.99 meV, which is four spacings of the lower half of the modes. The modes have Bose–Einstein statistics, and the structure is frozen at every temperature. Anharmonicity, the long free paths of sound waves, any electrons' heat and a film's interfaces are left out.", "known_error": "It usually reads low, and it failed its check on films. For about 55 bulk oxide glasses at room temperature, it gave a median 0.8 of the measured value, and 0.65 to 1.1 for eight in ten. About a quarter of those were measured as diffusivities, which we multiplied by our own heat capacities. For 19 oxide and nitride films the median was 0.8 too, but that range was 0.5 to 1.6, and it predicted the changes between one laboratory's films no better than assuming none. In–Zn and In–Ga–Zn oxides read 0.45 to 0.75, and no oxide of Hf or Zr could be checked. Other temperatures are nearly unchecked, and the cold values can be much lower still, as Si₃N₄'s was at 100 K.", "at_300_k_w_per_m_k": 0.57, "along_x_y_and_z_at_300_k_w_per_m_k": [0.548, 0.584, 0.578], "by_temperature_w_per_m_k": {"100 K": 0.287, "150 K": 0.391, "200 K": 0.469, "250 K": 0.528, "300 K": 0.57, "400 K": 0.625, "500 K": 0.656, "600 K": 0.675}}, "dielectric_response": {"method": "Perturbation theory in r²SCAN+rVV10 by our DFT code, on a shifted 2×2×2 mesh, with the ions' part from the harmonic modes at Γ. One soft mode can dominate that part in a cell.", "known_error": "These weren't themselves checked against measurements. In 356 oxide cells both constants were a median 2% above those of a method in VASP, whose static constant erred by about 25% against measured oxides. That one was 1.6 to 1.8 times too high for five of nine films with much La or Zr, and only 0.4 to 0.6 of the four highest measured constants, those of Nb₂O₅, SrTa₂O₆, LaLuO₃ and a bismuth borate.", "electronic_dielectric_constant": 4.69, "static_dielectric_constant": 29.1, "mean_born_charges_e": {"Bi": 4.34, "O": -2.59, "Ta": 6.2}}, "run_times": ["r²SCAN+rVV10 relaxation, perturbation theory with a field and Allen–Feldman sums in our DFT code (100 atoms): 687 s on 16 vCPUs (AMD EPYC)."]}